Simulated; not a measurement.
{"material": "amorphous Si₃N₄", "defect": "P in place of N", "method": "These results are calculated by density functional theory, in the hybrid HSE06 unless a key names another functional. The film is modelled by 6 periodic cells, with no surface, which were chosen from 32 for a low energy, a wide gap and few dangling bonds. First learned NEP potentials quenched them from the melt at about 20 K/ps and a chosen density, with springs against gas molecules, and the learned PET-MAD-S 1.6 annealed those. r²SCAN then aged each by keeping whichever of over 100 local disturbances lowered it, and r²SCAN+rVV10 relaxed it to zero stress. Plain r²SCAN then relaxed its atoms once more. Each site is a random N atom of a cell. The film only relaxes about the defect, and isn't melted or annealed with it, so an impurity that was there during growth may be bonded otherwise. Our plane-wave PAW DFT code relaxed each charge at fixed volume and spin, first in r²SCAN (500 eV) from distorted starts and from the neighbouring charges' structures, and then in HSE06 (450 eV) from the best of those, at Γ. Spin–orbit coupling and zero-point motion are left out. Charged cells have Kumagai and Oba's correction, and vertical levels that of Gake et al., both in our own code, with the film's dielectric constants from perturbation theory in r²SCAN, at Γ in one to three of its cells.", "known_error": "In our tests, mostly on vacancies, H and main-group guests in oxides and nitrides, a site's thermodynamic level in HSE06 moved by 0.05 eV in VASP at the same structures (root mean square), by 0.2 in a cell four times as large, and by 0.2 with 60% more starts, which moved a mean of six sites by 0.1. Most hardly moved, and a few by 1 eV or more. Those starts moved HSE06's vertical levels by 0.4 eV, and formation energies in both HSE06 and r²SCAN by 0.2, apart from two sites in Si₃N₄. Where we compared them, HSE06's gaps of such cells lay from about 1.5 eV under measured ones (SiO₂ and AlN) to about 1 over (Nb₂O₅), so whether a level near an edge is in a real film's gap isn't settled.", "check_against_measurements": "We found no measured level of an identified defect in an amorphous nitride. In HSE06, eleven vertical levels in amorphous oxides were 0.9 eV from measured absorption, photoemission and detrapping energies (root mean square), which misses our bar of 0.6, though an absorption also has the attraction that these leave out. The error in a change was 1.2 eV, against 2.1 for predicting none. HSE06's thermodynamic levels in two silicate glasses failed against redox potentials in melts: under 80% of pairs were in order, and changes were worse than predicting none. A melt compensates each charge and these cells don't, and the errors follow the defect's charge, by about 1 eV for each unit.", "warnings": ["Some of these results are doubtful; see the notes after them."], "definitions": "A level is the Fermi level at which two relaxed charges are equal in energy, whatever barrier lies between them. A vertical level keeps the atoms of its first charge, and has no attraction between electron and hole. Each method's edges are its own highest filled and lowest empty levels of the same cell with nothing added. They can be tail states, and they and the film's own traps can lie on the miscoordinated atoms that a fast quench leaves. U is the level at which a charge gains an electron less that at which it loses one. It is given only at sites where every carrier is on or beside the defect, so its mean needn't be the difference of the mean levels. A carrier counts as spread if under about half of it lies in a sphere of 15 atoms' volume. So small a cell can't hold a shallow, hydrogen-like state. A state with no unpaired electron is spin-restricted. Each method has its own state of each charge, which is the lowest that it found, except that one with a spread carrier has to be 0.7 eV lower to count, and one with a carrier trapped elsewhere 0.5 eV. Charges that weren't tried can be lower, as the film itself can trap further carriers. A bond is any contact within 0.45 Å of the covalent radii's sum that no third atom bridges at over 80°. Formation energies have the Fermi level at the method's own valence edge, and exchange atoms with black P and N₂ molecules. They leave out what the glass itself gained, where undoing the defect shows a gain. An atom's spin or share is that in its Voronoi cell.", "charges_tried": ["+1", "0", "−1"], "site": "6 of 6", "place_angstrom": [5.19, 7.09, 4.96], "bonds_of_the_N_that_was_there_in_r2scan": "Si at 1.72, Si at 1.72, Si at 1.79 Å", "the_host_cells_atoms_by_number_of_bonds_in_r2scan": {"N": {"2": 1, "3": 60, "4": 3}, "Si": {"4": 46, "5": 2}}, "structure_before_relaxing_made_from_the_r2scan_host": {"lattice_angstrom": [[10.866, -0.088, 0.295], [-0.088, 10.494, 0.04], [0.295, 0.04, 10.724]], "positions_angstrom": {"N1": [0.56, 8.47, 8.02], "N2": [6.77, 1.31, 4.65], "N3": [5.46, 4.02, 6.15], "N4": [11.08, 0.32, 6.67], "N5": [6.6, 5.44, 7.87], "N6": [0.58, 2.93, 6.94], "N7": [1.44, 10.17, 0.39], "N8": [7.88, 6.0, 10.3], "N9": [8.5, 2.17, 2.71], "N10": [9.16, 0.1, 4.57], "N11": [7.4, 5.54, 5.11], "N12": [8.8, 4.0, 6.97], "N13": [10.14, 1.67, 0.5], "N14": [2.56, 9.46, 6.2], "N15": [0.53, 8.18, 5.36], "N16": [10.78, 8.97, 2.85], "N17": [2.85, 3.93, 5.92], "N18": [7.27, 5.29, 2.46], "N19": [3.77, 9.6, 8.88], "N20": [6.74, 8.08, 8.52], "N21": [9.9, 2.83, 4.82], "N22": [2.49, 5.02, 10.79], "N23": [3.82, 8.86, 0.98], "N24": [2.73, 0.16, 2.77], "N25": [8.17, 10.1, 2.03], "N26": [4.64, 6.51, 2.17], "N27": [5.17, 9.72, 3.69], "N28": [9.37, 2.07, 8.68], "N29": [5.74, 4.02, 1.01], "N30": [5.74, 1.39, 2.04], "N31": [5.2, 10.49, 7.02], "N32": [3.22, 2.82, 1.86], "N33": [2.08, 2.42, 10.16], "N34": [2.97, 1.57, 7.5], "N35": [4.16, 4.04, 8.75], "N36": [0.48, 3.46, 2.01], "N37": [10.99, 0.88, 2.86], "N38": [0.36, 0.39, 8.91], "N39": [8.87, 3.8, 0.54], "N40": [10.94, 6.4, 10.22], "N41": [3.0, 8.14, 3.52], "N42": [2.31, 6.0, 8.01], "N43": [2.71, 6.46, 5.18], "N44": [4.73, 4.79, 3.91], "N45": [8.89, 6.88, 6.83], "N46": [2.33, 7.55, 10.11], "N47": [9.02, 7.32, 1.6], "N48": [9.65, 6.61, 4.09], "N49": [7.03, 9.1, 5.88], "N50": [7.68, 1.71, 10.8], "N51": [6.64, 2.66, 8.36], "N52": [9.05, 9.47, 7.54], "N53": [0.88, 6.53, 1.98], "N54": [0.31, 5.39, 5.89], "N55": [9.08, 8.6, 9.98], "N56": [6.46, 8.27, 0.68], "N57": [6.57, 10.36, 9.38], "N58": [4.82, 1.87, 10.21], "N59": [4.96, 6.52, 9.99], "N60": [7.26, 7.85, 3.43], "N61": [4.25, 1.96, 4.33], "N62": [1.7, 2.18, 4.42], "N63": [8.2, 1.24, 6.52], "Si64": [0.89, 9.34, 6.56], "Si65": [2.95, 9.13, 10.43], "Si66": [10.32, 6.74, 5.67], "Si67": [1.88, 3.47, 0.88], "Si68": [6.73, 0.32, 6.06], "Si69": [2.07, 5.41, 6.33], "Si70": [3.76, 9.37, 2.68], "Si71": [5.75, 5.49, 5.22], "Si72": [10.85, 1.45, 8.01], "Si73": [4.27, 3.53, 5.05], "Si74": [6.41, 1.53, 9.67], "Si75": [9.79, 2.87, 1.7], "Si76": [5.62, 3.99, 7.84], "Si77": [1.17, 6.35, 0.41], "Si78": [3.48, 2.45, 9.13], "Si79": [1.11, 10.22, 2.11], "Si80": [9.62, 10.22, 3.07], "Si81": [3.46, 5.54, 9.41], "Si82": [9.39, 6.96, 10.65], "Si83": [1.24, 7.14, 8.8], "Si84": [5.44, 9.52, 8.44], "Si85": [6.53, 6.42, 9.26], "Si86": [8.01, 6.3, 3.68], "Si87": [8.48, 1.75, 4.43], "Si88": [5.54, 5.07, 2.37], "Si89": [2.92, 1.78, 3.28], "Si90": [7.44, 4.7, 0.83], "Si91": [7.69, 8.43, 1.91], "Si92": [6.12, 8.46, 4.52], "Si93": [4.84, 7.47, 0.77], "Si94": [11.19, 2.34, 3.77], "Si95": [7.95, 5.44, 6.74], "Si96": [9.18, 2.37, 10.31], "Si97": [10.43, 7.3, 2.68], "Si98": [4.79, 2.54, 1.08], "Si99": [10.35, 3.78, 6.24], "Si100": [3.87, 6.66, 3.83], "Si101": [8.17, 2.56, 7.61], "Si102": [7.41, 8.99, 9.97], "Si103": [7.93, 8.29, 7.11], "Si104": [7.45, 1.14, 1.7], "Si105": [10.16, 9.35, 8.9], "Si106": [2.25, 8.09, 5.03], "Si107": [3.48, 10.44, 7.3], "Si108": [5.49, 0.96, 3.66], "Si109": [2.04, 2.47, 6.17], "Si110": [0.99, 1.05, 10.33], "Si111": [9.46, 0.06, 6.2], "P112": [5.19, 7.09, 4.96]}}, "gap_in_hse06_ev": 3.91, "gap_in_r2scan_ev": 3.02, "levels": [{"charges": "+1/0", "above_valence_edge_in_hse06_ev": 1.55, "below_conduction_edge_in_hse06_ev": 2.36, "above_valence_edge_in_r2scan_ev": 0.98, "notes_on_hse06": ["Here a carrier lies mainly on the film's atoms beyond the defect's first neighbours at charge +1, in a trap that the film has anyway or that the defect made."]}, {"charges": "0/−1", "above_valence_edge_in_hse06_ev": 3.17, "below_conduction_edge_in_hse06_ev": 0.74, "above_valence_edge_in_r2scan_ev": 2.46, "notes_on_hse06": ["Here a carrier lies mainly on the film's atoms beyond the defect's first neighbours at charge −1, in a trap that the film has anyway or that the defect made."]}], "vertical_levels": [{"from_charge": "0", "to_charge": "+1", "above_valence_edge_in_hse06_ev": 0.0, "below_conduction_edge_in_hse06_ev": 3.91}], "states_in_hse06": [{"charge": "+1", "unpaired_electrons": 1, "carriers": "some trapped elsewhere in the film", "lowest_of_the_charges_tried_at_fermi_levels": "below 1.55 eV", "formation_energy_in_r2scan_ev": 1.44, "correction_included_in_hse06_ev": 0.43, "bonds_of_the_added_P": "N at 1.75, Si at 2.22, Si at 2.38 Å", "new_bonds_between_anions": ["N43–P112 at 1.75 Å"], "atoms_with_most_spin": [{"atom": "Si100", "spin": 0.64, "from_the_added_atom_angstrom": 3.9, "bonds": "N at 1.73, N at 1.81, N at 1.85 Å"}], "other_minima": [{"uncorrected_energy_over_this_in_hse06_ev": 0.59, "unpaired_electrons": 1, "carriers": "on or beside the defect"}], "unpaired_electrons_tried_in_either_method": [1], "starts": {"HSE06": 3, "r²SCAN": 18}, "largest_force_ev_per_angstrom": 0.015, "relaxed_positions_of_atoms_that_moved_over_0.15_angstrom": {"N3": [5.54, 3.81, 6.18], "N26": [4.37, 6.41, 1.99], "N41": [2.83, 8.13, 3.46], "N43": [3.03, 6.73, 5.63], "N44": [4.92, 4.62, 3.93], "N53": [1.07, 6.66, 1.98], "N60": [7.07, 7.79, 3.46], "Si71": [5.73, 5.3, 5.29], "Si92": [5.98, 8.48, 4.58], "Si100": [2.74, 6.54, 2.76], "P112": [4.69, 7.11, 6.04]}}, {"charge": "0", "unpaired_electrons": 0, "lowest_of_the_charges_tried_at_fermi_levels": "above 1.55 eV and below 3.17 eV", "formation_energy_in_r2scan_ev": 2.42, "bonds_of_the_added_P": "Si at 2.22, Si at 2.24, Si at 2.39 Å", "unpaired_electrons_tried_in_either_method": [0], "starts": {"HSE06": 1, "r²SCAN": 10}, "largest_force_ev_per_angstrom": 0.031, "relaxed_positions_of_atoms_that_moved_over_0.15_angstrom": {"N11": [7.27, 5.67, 5.17], "N15": [0.68, 8.08, 5.42], "N18": [7.15, 5.4, 2.45], "N26": [4.25, 6.38, 2.06], "N41": [2.84, 8.3, 3.47], "N43": [2.45, 6.26, 4.7], "N44": [4.89, 4.64, 3.95], "N49": [7.16, 9.2, 5.87], "N53": [1.12, 6.63, 2.03], "N60": [7.11, 7.84, 3.48], "Si69": [2.02, 5.38, 6.12], "Si71": [5.6, 5.45, 5.31], "Si100": [2.68, 6.67, 3.03], "Si106": [2.58, 8.01, 5.14], "P112": [4.75, 7.41, 5.97]}}, {"charge": "−1", "unpaired_electrons": 1, "carriers": "some trapped elsewhere in the film", "lowest_of_the_charges_tried_at_fermi_levels": "above 3.17 eV", "formation_energy_in_r2scan_ev": 4.88, "correction_included_in_hse06_ev": 0.08, "bonds_of_the_added_P": "Si at 2.22, Si at 2.24, Si at 2.40 Å", "atoms_with_most_spin": [{"atom": "Si84", "spin": 0.52, "from_the_added_atom_angstrom": 3.2, "bonds": "N at 1.76, N at 1.79, N at 1.80 Å"}, {"atom": "N20", "spin": 0.11, "from_the_added_atom_angstrom": 3.5, "bonds": "Si at 1.71, Si at 1.73, Si at 1.74 Å"}, {"atom": "N19", "spin": 0.1, "from_the_added_atom_angstrom": 4.0, "bonds": "Si at 1.75, Si at 1.77, Si at 1.79 Å"}], "other_minima": [{"uncorrected_energy_over_this_in_hse06_ev": 0.15, "unpaired_electrons": 1}], "unpaired_electrons_tried_in_either_method": [1], "starts": {"HSE06": 4, "r²SCAN": 21}, "largest_force_ev_per_angstrom": 0.009, "relaxed_positions_of_atoms_that_moved_over_0.15_angstrom": {"N11": [7.27, 5.68, 5.17], "N15": [0.69, 8.08, 5.41], "N18": [7.17, 5.4, 2.46], "N19": [3.61, 9.87, 8.91], "N20": [7.07, 7.87, 8.59], "N24": [2.77, 0.27, 2.66], "N26": [4.26, 6.4, 2.05], "N41": [2.84, 8.33, 3.45], "N42": [2.32, 6.05, 7.85], "N43": [2.45, 6.29, 4.67], "N44": [4.9, 4.65, 3.93], "N49": [7.13, 9.21, 5.93], "N53": [1.14, 6.64, 2.01], "N57": [6.49, 10.24, 9.35], "Si69": [2.03, 5.41, 6.1], "Si71": [5.6, 5.46, 5.3], "Si84": [5.26, 9.43, 8.38], "Si92": [6.08, 8.58, 4.63], "Si100": [2.7, 6.7, 3.01], "Si106": [2.59, 8.04, 5.13], "P112": [4.75, 7.42, 5.97]}}], "notes_on_the_results": {"warnings": ["In Si₃N₄, in both HSE06 and r²SCAN, a longer search lowered a few sites of defects in place of N by 2 eV or more, as the network rebonded about them, so these formation energies are the least settled."]}}